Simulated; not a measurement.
{"formula": "Fe2IrB", "space_group": "Cmcm", "property": "magnetic ground state among collinear orders", "method": {"name": "r²SCAN", "program": "dft", "known_error": "On metals of V to Ni other than oxides and halides in our tests, it told rightly whether a magnet has a net moment or is an antiferromagnet in 82 of 96, made strong magnets' net moments 14% too large on average, and gave moments to 13 of 22 that have no magnetic order. Its competing phases and elements may have used any of our builds. Put on one zero, their energies agreed within 0.13 meV per atom in nine of ten, but about one magnetic run in fifty ended in another state."}, "notes": ["The moments are spins alone, and a site's is that within a sphere whose radius is about 0.4 of its atom's shortest bond.", "The values with spin–orbit coupling rest on a further run, with no atom moved and the spins started along c. All the others leave it out.", "Moments that are too large can reverse the polarisation's sign, as they do in iron.", "r²SCAN puts the magnetic metals Cr, Fe and Co too low in energy beside many of their compounds, so one that has been made can seem unstable, most of all where that element is among its competing phases.", "In our tests r²SCAN made most magnetic metals' net moments too large, a few by over half. A weak moment can be several times too large, and even a large one may not be real."], "caution": "Some of these results are doubtful; see the notes after them.", "values": {"magnetic_order": "ferromagnetic", "kind_of_order_is_decided_in_this_method": true, "net_moment_μB_per_formula_unit": 5.61, "magnetisation_T": 1.52, "site_moments_μB": {"Fe": 2.64, "Ir": 0.44, "B": -0.16}, "spin_polarisation_at_fermi_level_percent": -28, "with_spin_orbit": {"sizes_of_spin_moments_μB": {"Fe": 2.63, "Ir": 0.43, "B": 0.15}, "net_spin_moment_μB_per_formula_unit": 5.58}, "without_it_on_the_same_k_points": {"sizes_of_spin_moments_μB": {"Fe": 2.63, "Ir": 0.43, "B": 0.16}, "net_spin_moment_μB_per_formula_unit": 5.58}, "list_of_orders": [{"order": "parallel spins", "energy_meV_per_magnetic_atom": 0}, {"order": "spins opposed in none of the Fe–Fe pairs at 2.47 Å, all at 2.61 Å and none at 2.66 Å", "energy_meV_per_magnetic_atom": 35}, {"order": "spins opposed in none of the Fe–Fe pairs at 2.47 Å, all at 2.61 Å and all at 2.66 Å", "energy_meV_per_magnetic_atom": 50}, {"order": "spins opposed in none of the Fe–Fe pairs at 2.47 Å, none at 2.61 Å and all at 2.66 Å", "energy_meV_per_magnetic_atom": 109}, {"order": "spins opposed in all of the Fe–Fe pairs at 2.47 Å, all at 2.61 Å and none at 2.66 Å", "energy_meV_per_magnetic_atom": 241}]}, "structure": {"cell": {"a": 2.843, "b": 8.631, "c": 7.011}, "sites": [["Fe", "8f", 0, 0.1435, 0.0608], ["Ir", "4c", 0, 0.4317, 0.25], ["B", "4c", 0, 0.7418, 0.25]], "relaxed_in": "r²SCAN", "starting_structure": "a calculated one from the Alexandria database"}, "ground_state": {"method": "r²SCAN", "program": "dft", "energy_above_hull_meV_per_atom": 50}, "notes_on_the_results": {"notes": ["By their coarse meshes of k-points, the list's energies can be several meV off.", "The polarisation is averaged over about 0.1 eV, and is negative since it favours the minority spin.", "This is the lowest state found from 15 collinear starts. The list's distances and energies, per Fe, are from rougher runs with fewer k-points, on the structure relaxed from parallel spins. With the two compared states relaxed and with the full k-points, the best other state lies 26 meV per Fe higher. The list leaves out further states, from +111 up.", "The best other state, which lay at +35 meV per Fe in the rougher runs, has relaxed into a structure that differs from the ground state's by a strain of up to 1.9% and shifts of up to 0.05 Å. A start with parallel spins that is relaxed from there reaches no clearly lower form."]}}